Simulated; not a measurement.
{"formula": "RuS2", "space_group": "Pa-3", "property": "the gap in a hybrid that is tuned to an exact condition in this crystal", "method": {"name": "an optimally tuned hybrid, starting from the crystal as relaxed in r²SCAN", "program": "Our DFT code; Quantum ESPRESSO 7.5 and the patched development version 8.0dev_s227 for the tuning; Wannier90 4.0.3", "run_in": "an optimally tuned hybrid with spin–orbit coupling", "in_general": "It is a PBE-based variant of Wing et al.'s hybrid (arXiv:2012.03278). Exact exchange has a share 1/ε∞ at long range. At short range it is tuned until removing an electron from a valence Wannier function costs its level's depth. Elements beyond Ni bring spin–orbit coupling. On 16 simple solids' measured cells, ours missed measured gaps by 0.13 eV on average, 0.4 at worst, allowing for omitted zero-point motion. Quantum ESPRESSO gives the energies, Wannier90 the function, pydefect the images' term and our DFT code the bands. Our own scripts find the share and the function's level and spread, and take spin–orbit coupling and off-mesh edges from a simpler hybrid.", "caveats": ["With r²SCAN's permittivity in place of a hybrid's, this version's gaps lay 0.1 eV under the published method's on average in 16 solids, and 0.3 eV under at most."]}, "notes": ["The crystal as relaxed in r²SCAN was calculated, with no atom moved, in a hybrid based on PBE whose share of exact exchange changes smoothly with the distance between electrons, from one value to another, and is half-way at 1.3 Å. That distance, set by a range parameter of 0.2 per bohr, is held fixed. Quantum ESPRESSO and Wannier90 tuned the share, and our DFT code gave the bands."], "caution": "Some of these results are doubtful; see the notes after them.", "structure": {"cell": {"a": 5.632}, "sites": [["Ru", "4a", 0, 0, 0], ["S", "8c", 0.3878, 0.3878, 0.3878]], "relaxed_in": "r²SCAN", "starting_structure": "a measured one from the Crystallography Open Database"}, "values": {"band_gap_by_the_optimally_tuned_hybrid_in_eV": 1.11, "excess_of_the_least_direct_gap_over_the_band_gap_by_the_optimally_tuned_hybrid_in_eV": 0.27, "tuned_share_of_exact_exchange_at_short_range_in_%": 6.7, "spread_of_the_Wannier_function_that_it's_tuned_on_in_Å²": 2.21}, "notes_on_the_results": {"notes": ["At long range the share is 6.9%, the inverse of the electronic permittivity, which by perturbation theory in r²SCAN is 14.5.", "The share at short range was tuned on a Wannier function of the topmost isolated valence bands (8 per formula unit). Of the functions nearest to Ru, which make up 66% of the levels near the valence top, it had the highest mean level in a first trial. Its centre is at Ru, and its spread is 2.21 Å². The functions nearest to S make up 34%, and tuning on one of them could move the gap by a few tenths of an eV or more.", "In exact theory, taking an electron out of the highest filled level costs just that level's depth. A solid's bands are too spread out to show whether a hybrid obeys this, so it is asked of the function. In a cell of 48 atoms, with 0.16 eV added for the hole's periodic images, taking the electron out cost 0.11 eV more than the depth at a share of 3%, and 0.49 eV less than the depth at a share of 23%. A straight line through those gives the tuned share, 6.7%. An error of a tenth in the images' term would move that by 0.5 points.", "Band gap in the tuned hybrid, with spin–orbit coupling: 1.11 eV, indirect, from a point near k = (0.45, 0, 0) to Γ. The least direct gap is 1.38 eV, at Γ. Without the coupling the band gap is 1.12 eV. Here k is in the reciprocal axes of the conventional cell."]}, "run_times": {"this_calculation": ["Our DFT code, r²SCAN DFPT permittivity and Born charges with their ground state (12 atoms, 128 k-points, 128-point k-mesh for the field's response in a reduced basis): 2.4 min on 16 vCPUs (Intel Xeon).", "pydefect, image-charge correction: 2 s on 4 vCPUs (AMD EPYC).", "Our DFT code, PBE-based global hybrid single point, 2 runs (12 atoms, 5×5×5 k-mesh): 10 to 25 s each on 16 vCPUs.", "Our DFT code, PBE-based global hybrid single point with band energies (12 atoms, 5×5×5 k-mesh, bands at 5 k-points): 3.0 min on 16 vCPUs (AMD EPYC).", "Our DFT code, range-separated hybrid single point (12 atoms, 5×5×5 k-mesh): 44 s on 16 vCPUs (Intel Xeon).", "Our DFT code, r²SCAN+SOC single point with band energies (12 atoms, 5×5×5 k-mesh, with a search for the band edges over many further k-points): 89 s on 16 vCPUs (Intel Xeon).", "Our DFT code, PBE-based global hybrid+SOC single point with band energies (12 atoms, 5×5×5 k-mesh, bands at 1 k-point): 2.6 min on 32 vCPUs (Intel Xeon)."]}}